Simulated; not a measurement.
{"formula": "Ba2Au3Sn6", "space_group": "P-62m", "property": "Bader charges", "method": {"name": "r²SCAN, with Bader's analysis of the density", "program": "our DFT code", "known_error": "In our tests on over 100 crystals, our DFT code's and VASP's mean charges of an element differed by 0.01 e in the median, and by about 0.3 e at most, in perchlorates, where our DFT code's match a calculation with all the electrons."}, "notes": ["Sites are numbered by element in the order of the structure's list, and are given only where an element's atoms differ by 0.05 e or more.", "A Bader charge is not an oxidation state: in a salt it's usually smaller, and in an alloy it also counts how the atoms share the space.", "Our own script averages the atoms' charges, and gives any maximum of the density on a bond between two like atoms of a non-metal or metalloid to those atoms.", "Electrons between the atoms, as in an electride, count as an atom's unless the density has a maximum there.", "The values leave out spin–orbit coupling.", "The remaining notes are on the crystal's structure and ground state.", "r²SCAN puts grey tin, the reference for Sn, about 0.1 eV per atom too far below white tin, the metal (against the real difference in Mehl et al., arXiv:2010.07168). So a metal's formation energy can be about 0.1 eV too high for each Sn atom, as our fit to measured intermetallics also finds, with a wide scatter. That changes its energy above the hull only where elemental Sn is a competing phase."], "values": {"mean_charges_e": {"Ba": 1.28, "Au": -1.06, "Sn": 0.1}, "charges_of_unlike_sites_e": {"Sn1": 0.15, "Sn2": 0.06}, "mean_basin_volumes_Å3": {"Ba": 27.8, "Au": 29.1, "Sn": 27.6}}, "structure": {"cell": {"a": 8.55, "c": 4.87}, "sites": [["Ba", "2c", "1/3", "2/3", 0], ["Au", "3g", 0.3537, 0, 0.5], ["Sn", "3f", 0.2022, 0, 0], ["Sn", "3g", 0.6748, 0, 0.5]], "relaxed_in": "r²SCAN", "starting_structure": "a calculated one from the Alexandria database"}, "ground_state": {"method": "r²SCAN", "program": "our DFT code", "energy_above_hull_meV_per_atom": 74, "magnetic_order": "none"}, "run_times": {"this_property": ["Our DFT code, r²SCAN single point with Bader charges (11 atoms, 360 k-points): 46 s on 4 vCPUs (Intel Xeon)."]}}